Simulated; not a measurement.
{"property": "core-level binding energies and their shifts (XPS)", "surface": "hydroxylated α-Al₂O₃(0001), with 15.3 bridging OH per nm²", "species": "ZnEt2 (diethylzinc), adsorbed whole. Its Zn is bonded to 1 O of the surface.", "structure_from": "r²SCAN+rVV10 in our DFT code relaxed it, after a search with a learned potential. It's the lowest structure found in which the adsorbate stays whole, and its reactions, which may lead lower, weren't searched for. In that functional it lies at -0.88 eV from the clean slab and the free adsorbate.", "series": ["Core levels after adsorption of compounds of Zn on hydroxylated α-Al₂O₃(0001), with 15.3 bridging OH per nm², changing the ligands", "Core levels after adsorption of the compounds MEt2 on hydroxylated α-Al₂O₃(0001), with 15.3 bridging OH per nm², changing the central atom M", "Core levels after adsorption of ZnEt2 on hydroxylated crystalline oxides, changing the oxide", "Core levels after adsorption of ZnEt2 on hydroxylated Al₂O₃, changing its form and face", "Core levels after adsorption of ZnEt2 on the metals, nitrides and oxides that meet in selective deposition, changing the surface", "Core levels after adsorption of ZnEt2 on α-Al₂O₃(0001), changing how the surface is ended"], "slab": "The slab was cut from the bulk crystal, with 4 Al–O₃–Al layers, of which the lowest is held. Each outer Al was replaced by three H. Its back is bare and relaxed. Here its cell has 49 Al, 84 O, 31 H, Zn and 4 C in all, on 1.37 nm², which makes 0.73 of the added species per nm².", "definition": "A binding energy is the energy that takes one electron out of that atom's core shell, with the other electrons relaxed and the nuclei held, as in the main line of an X-ray photoelectron spectrum (XPS). It counts from the clean face's vacuum level, with the substrate's own lines held where they are on the clean face, as spectra are aligned in practice. A measured spectrum counts from the sample's Fermi level, and so lies several eV lower, so it's the distances between the lines here, the substrate's included, that compare with one. A shift is this line less the other, so that a positive one is a higher binding energy. Its initial-state part is the change in the depth of the shell's Kohn–Sham level without a hole, and its final-state part is the rest, which is negative where the hole is better screened. Satellites, multiplets and vibrations are left out.", "method": "Plane-wave PAW DFT in VASP 6.6.1, in r²SCAN, HSE06 and PBEsol, all on that one structure, with a cutoff of 450 eV, real-space projectors, Gaussian smearing of 0.05 eV, the Γ point, and the Coulomb kernel cut off across the vacuum. The PAW files are Al_GW, O, H, Zn and C. Each energy is the difference of two self-consistent total energies, with and without the hole (ΔSCF). The hole is spherical and has no spin, and the rest of the core is frozen. The runs have no spin. The electron leaves the slab. Our own classical correction turns the thin slab, with a hole in every cell, into a thick solid with one hole. It treats the hole as a charge in a layered dielectric (after Komsa and Pasquarello, Phys. Rev. Lett. 110, 095505, 2013), whose permittivity is the slab's own answer to a field in r²SCAN. With a hole the bands' fillings are held, with few or no empty bands, so VASP's warnings of too few bands and of their order are expected. The energy is minimised until a step gains under 3 meV, or for at most 16 steps (twice, if those still gain over 30), in PBEsol from the ground state's orbitals, and then in each other functional from the last one's. That aims at the state which grows out of the ground state, though where the hole pulls an empty level down, electrons can drift into it. Charges are Bader's, from critic2, and count the hole's own. They're only a rough guide to a shift, since a hole makes its atom's basin swell, and the border between two atoms of one element moves easily. So a species' gain of Bader electrons overstates what the hole draws from the slab, most of all where its atom is bonded to the surface. A bond here is a distance within about 0.4 Å of the sum of two covalent radii.", "scale": "The calculation gives only differences, so each functional is made to match one measured line of each element, which no shift depends on: Zn 2p3/2 at 1021.8 eV from the Fermi level in zinc (as given by the X-Ray Data Booklet), with HSE06 made to match r²SCAN on ZnMe2 gas instead; C 1s at 290.84 eV in CH4 gas (as given by Wang and Chong, 2025); O 1s at 539.9 eV in H2O gas (as given by Ozaki et al., 2016); Al 2p3/2 at 72.7 eV from the Fermi level in aluminium (as given by Preobrajenski et al., 2021), with HSE06 made to match r²SCAN on AlCl3 gas instead. ", "known_errors": "Our lab check was on OH, water and small molecules on oxides, half of them on TiO₂. r²SCAN missed 14 measured shifts between two lines of one element in one sample by 0.30 eV on average, or 11% of their mean size (HSE06 by 0.31 eV and PBEsol by 0.29 eV), and by 1.1 at most, and had the right sign in 14 of the 14 of 0.2 eV or more. It missed 4 distances between lines of unlike elements by 0.34 eV on average, or 0.16% (HSE06 by 0.26 eV and PBEsol by 0.53 eV), and by 0.5 at most. That met our own marks. It had no case like this one, with such a species on this sort of substrate, so these values' errors may be larger. The scale of Zn and Al is set in a metallic crystal, and carries over to other materials less well. On such scales r²SCAN's binding energies of gases were off from measurements by -0.1 to +0.1 eV for Sn, -1.2 to -0.3 eV for Ti, -1.1 to -0.3 eV for Cr, +0.3 to +0.4 eV for Fe and +0.2 to +0.9 eV for Co (at most 0.3%), and no other element was tested. A distance between such a line and another element's has that error too, and shifts between like compounds should be surer. On the molecules by which we chose the PAW files, r²SCAN's shifts differed on average from those of all-electron PySCF, whose whole core relaxes, by 0.14 eV for Zn (6%; 3 molecules; 0.29 eV in the final-state part alone), 0.05 eV for C (1%; 10 molecules; 0.03 eV in the final-state part alone), 0.03 eV for O (2%; 8 molecules; 0.05 eV in the final-state part alone) and 0.15 eV for Al (6%; 6 molecules; 0.09 eV in the final-state part alone). In tests on a few insulators and semiconductors, a line moved by 0.03 eV on average and 0.16 at most with the holes twice as far apart, at the same coverage (21 holes, in PBEsol); by 0.03 eV on average and 0.10 at most with a thicker slab (9 holes, in PBEsol); by 0.01 eV on average and 0.08 at most with a finer k-mesh (15 holes, in PBEsol); by 0.03 eV on average and 0.13 at most with a cutoff of 600 eV and exact projectors (9 holes, in r²SCAN). Between our thin slabs of one compound, the distance of the substrate's own lines from each other varies by up to about 0.4 eV (0.7 in SrTiO₃). No shift of a surface species from a free molecule was checked against measurements, and such a one also has the error of the face's vacuum level. The lines are for this coverage, and include the field of the species in the other cells. In three PBEsol tests outside metals, a quarter of the coverage moved a line by 0.14 to 0.37 eV, or 14 to 27% of the species' change to the vacuum level. A line also depends on its structure: bonds 0.02 Å shorter moved one molecule's Hf 4f by 0.22 eV.", "substrate": {"about": "Its own lines are of a hole on one atom near the clean slab's middle, which is only 4 Å under its outermost atoms, moved by their initial-state shifts to the mean of that element's atoms there.", "binding_energy_eV": {"Al 2p3/2": {"r²SCAN": 77.52, "HSE06": 77.42, "PBEsol": 77.28}, "O 1s": {"r²SCAN": 534.24, "HSE06": 534.16, "PBEsol": 534.34}}, "standard_deviation_of_those_atoms'_levels_in_r²SCAN_eV": {"Al": 0.13, "O": 0.04}, "electronic_permittivity_in_the_slab's_middle_in_r²SCAN": 3.1, "change_of_the_vacuum_level_from_the_clean_face's_in_r²SCAN_eV": 0.51}, "lines": [{"line": "Zn 2p3/2", "atom": "Zn1", "which_is": "Zn in ZnEt2, bonded to 2 C, and to O of the surface", "atoms_like_it_with_itself": 1, "bond_lengths_ang": {"C": [1.98, 2.0], "surface O": [2.16]}, "height_over_the_clean_face's_outermost_heavy_atom_ang": 2.1, "binding_energy_eV": {"r²SCAN": 1026.01, "HSE06": 1026.02, "PBEsol": 1025.94}, "shifts": [{"from": "free ZnEt2's Zn bonded to 2 C", "eV": {"r²SCAN": -2.41, "HSE06": -2.39, "PBEsol": -2.42}, "initial-state_part_in_r²SCAN_eV": -1.51, "final-state_part_in_r²SCAN_eV": -0.9}], "in_r²SCAN": {"bader_charge_without_and_with_the_hole_e": [0.88, 1.42], "species'_gain_of_bader_electrons_with_the_hole": 0.13, "correction_for_the_hole's_images_already_included_eV": 2.52}}, {"line": "C 1s", "atom": "C2", "which_is": "C in ZnEt2, bonded to 2 H, C and Zn", "atoms_like_it_with_itself": 2, "bond_lengths_ang": {"H": [1.1, 1.1], "C": [1.54], "Zn": [1.98]}, "height_over_the_clean_face's_outermost_heavy_atom_ang": 3.0, "binding_energy_eV": {"r²SCAN": 287.88, "HSE06": 287.87, "PBEsol": 288.03}, "shifts": [{"from": "free ZnEt2's C bonded to 2 H, C and Zn", "eV": {"r²SCAN": -1.58, "HSE06": -1.59, "PBEsol": -1.58}, "initial-state_part_in_r²SCAN_eV": -0.68, "final-state_part_in_r²SCAN_eV": -0.9}], "in_r²SCAN": {"bader_charge_without_and_with_the_hole_e": [-0.3, -1.13], "species'_gain_of_bader_electrons_with_the_hole": 0.1, "correction_for_the_hole's_images_already_included_eV": 2.59}}, {"line": "C 1s", "atom": "C3", "which_is": "C in ZnEt2, bonded to 3 H and C", "atoms_like_it_with_itself": 2, "bond_lengths_ang": {"H": [1.09, 1.09, 1.1], "C": [1.54]}, "height_over_the_clean_face's_outermost_heavy_atom_ang": 3.2, "binding_energy_eV": {"r²SCAN": 288.9, "HSE06": 288.9, "PBEsol": 288.93}, "shifts": [{"from": "free ZnEt2's C bonded to 3 H and C", "eV": {"r²SCAN": -1.47, "HSE06": -1.47, "PBEsol": -1.48}, "initial-state_part_in_r²SCAN_eV": -0.56, "final-state_part_in_r²SCAN_eV": -0.91}], "in_r²SCAN": {"bader_charge_without_and_with_the_hole_e": [-0.01, -1.09], "species'_gain_of_bader_electrons_with_the_hole": 0.08, "range_of_the_like_atoms'_initial-state_shifts_from_this_one_eV": [0.0, 0.06], "correction_for_the_hole's_images_already_included_eV": 2.62}}, {"line": "O 1s", "atom": "O4", "which_is": "surface O bonded to H and 2 Al, and to Zn of the species", "atoms_like_it_with_itself": 1, "bond_lengths_ang": {"H": [0.98], "Al": [1.86, 2.0], "species Zn": [2.16]}, "hydrogen_bonds": ["donated to O, 2.06 Å from the H", "donated to O, 2.07 Å from the H"], "height_over_the_clean_face's_outermost_heavy_atom_ang": 0.0, "binding_energy_eV": {"r²SCAN": 535.77, "HSE06": 535.72, "PBEsol": 535.76}, "shifts": [{"from": "the substrate's own line", "eV": {"r²SCAN": 1.53, "HSE06": 1.56, "PBEsol": 1.42}, "initial-state_part_in_r²SCAN_eV": 1.17, "final-state_part_in_r²SCAN_eV": 0.36}], "in_r²SCAN": {"bader_charge_without_and_with_the_hole_e": [-1.49, -0.93], "correction_for_the_hole's_images_already_included_eV": 2.28}}], "agreement_of_the_functionals": {"shifts_whose_sign_they_agree_on": 4, "shifts_whose_sign_they_disagree_on": 0, "their_mean_span": "0.05 eV, or 3% of the shifts' mean size"}, "clean_face's_top_atoms'_binding_energies_in_r²SCAN_eV": ["O bonded to H and 2 Al, 0.0 Å deep: 535.89", "O bonded to 4 Al, 2.2 Å deep: 534.48"], "structure": {"about": "In Å, with z along the outward normal. The atoms with lines are numbered, and the rest of the species and the slab's nearest atoms follow.", "cell_ang": [[12.576, 0.0, 0.0], [-6.288, 10.891, 0.0], [0.0, 0.0, 21.0]], "atoms": ["Zn1 0.00 0.00 0.00", "C2 1.59 -0.85 0.82", "C3 1.49 -2.37 1.03", "O4 0.28 0.39 -2.11", "H 2.31 -2.76 1.65", "H 0.56 -2.64 1.54", "H 1.52 -2.94 0.10", "H 2.55 -0.61 0.34", "H 1.66 -0.37 1.80", "C -2.62 -0.57 1.12", "C -1.76 0.64 0.70", "H -2.09 -1.21 1.82", "H -3.56 -0.27 1.60", "H -2.89 -1.20 0.26", "H -2.38 1.34 0.13", "H -1.48 1.20 1.60", "H 1.04 1.01 -2.15", "H 2.31 -1.37 -1.31", "H -2.16 0.22 -1.31", "Al 0.66 -1.15 -3.07", "Al -1.15 0.93 -3.40", "H -1.17 2.16 -1.29", "H 0.00 -2.60 -1.35", "H 3.43 0.58 -1.32", "H -4.61 -0.96 -1.32", "H 1.91 -3.67 -2.15", "H -2.61 -2.09 -2.11", "O -1.40 2.40 -2.19", "O -2.30 -0.05 -2.23", "O -0.72 -0.67 -4.29", "O 1.14 -4.27 -2.16", "O 1.77 -0.18 -4.31", "O -0.45 -2.25 -2.12", "O 2.19 -1.61 -2.23", "O 0.04 2.07 -4.30", "H -3.50 2.57 -2.14", "O 3.09 0.85 -2.17", "O 1.28 3.06 -2.20", "O -3.36 -2.72 -2.14", "O -4.25 1.95 -2.15"]}, "run_times": ["the ground state of a slab in VASP, in PBEsol and then r²SCAN and then HSE06, with its answer to a field (169 atoms): 1,618 s on 16 vCPUs (Intel Xeon).", "a core hole of a slab in VASP, in PBEsol and then r²SCAN and then HSE06, 4 runs (169 atoms): 981 to 1,407 s each on 16 vCPUs (AMD EPYC)."]}